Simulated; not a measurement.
{"material": "amorphous As₁₀Ge₉In₈Te₇₃", "nominal_atomic_percent": {"As": 10.0, "Ge": 9.0, "In": 8.0, "Te": 73.0}, "how_its_cells_were_made": "A learned potential (a NEP) cooled 6 melts of about 100 atoms (starting temperature 1200 K) at 0.7 K/ps, under 0.3 GPa, and another, PET-MAD, annealed them. VASP, in r²SCAN+rVV10 without spin, then relaxed each glass's atoms and volume at 0 K. The melts were cooled under a load, which was chosen to bring six trial glasses near their measured densities. So fast a quench leaves more disorder than a real glass has, and the composition may really crystallise or unmix.", "cell": "Number 5 of 6. One cell's values scatter about the glass's.", "atoms_in_the_cell": {"As": 10, "Ge": 9, "In": 8, "Te": 73}, "structure": {"method": "A learned potential's quench, last relaxed in r²SCAN+rVV10 by our DFT code.", "cubic_cell_side_angstrom": 15.089, "positions_angstrom": {"As": [[0.25, 14.06, 6.19], [13.33, 1.81, 1.34], [8.42, 2.13, 11.41], [7.48, 14.86, 11.69], [7.54, 8.55, 1.99], [7.74, 9.09, 4.41], [9.3, 14.15, 13.27], [1.54, 3.64, 0.98], [5.91, 5.24, 8.57], [2.57, 11.18, 7.77]], "Ge": [[4.26, 12.74, 10.95], [8.66, 1.8, 4.59], [1.2, 13.11, 14.98], [9.85, 8.28, 8.89], [10.03, 4.23, 7.13], [3.05, 0.69, 13.71], [6.59, 10.75, 9.33], [11.99, 6.69, 5.29], [9.92, 0.31, 1.47]], "In": [[13.18, 6.54, 8.49], [13.78, 5.91, 1.47], [3.86, 6.61, 11.63], [4.39, 14.49, 2.48], [11.48, 9.16, 1.16], [1.83, 3.02, 10.24], [12.39, 12.56, 14.38], [8.36, 5.53, 14.33]], "Te": [[13.37, 11.97, 1.88], [11.67, 7.37, 12.7], [1.44, 6.61, 1.04], [3.53, 3.13, 2.62], [10.89, 1.86, 10.48], [6.46, 11.27, 11.95], [5.74, 10.88, 4.42], [0.67, 0.99, 0.35], [9.63, 5.64, 4.91], [13.82, 5.05, 6.22], [3.88, 8.35, 3.91], [1.44, 9.81, 4.44], [6.45, 5.29, 11.21], [13.53, 12.27, 5.51], [0.6, 10.72, 0.94], [11.77, 0.36, 14.65], [1.11, 13.2, 8.5], [14.46, 8.42, 10.1], [8.77, 10.6, 7.93], [14.18, 3.45, 11.26], [5.52, 12.93, 8.44], [5.07, 2.07, 12.54], [9.8, 10.67, 4.24], [8.63, 2.75, 13.95], [14.9, 3.66, 3.05], [14.68, 12.7, 12.74], [6.79, 3.56, 5.26], [6.08, 6.36, 2.65], [10.84, 5.16, 9.42], [11.95, 9.57, 10.66], [11.13, 14.19, 10.67], [5.97, 8.71, 13.57], [0.72, 9.33, 7.19], [7.8, 14.28, 0.37], [1.54, 14.23, 2.67], [3.06, 6.12, 7.01], [4.6, 2.16, 9.79], [5.21, 11.82, 1.81], [9.49, 11.1, 1.45], [2.47, 12.42, 4.84], [11.84, 8.69, 7.0], [8.49, 7.13, 11.98], [12.09, 12.94, 7.87], [9.6, 6.89, 1.44], [3.31, 3.34, 6.52], [5.05, 0.0, 5.17], [13.44, 8.92, 14.26], [14.25, 0.52, 12.14], [10.56, 1.77, 6.41], [2.76, 4.13, 12.96], [0.9, 2.51, 7.52], [9.97, 11.57, 13.24], [3.61, 9.47, 14.84], [1.92, 8.28, 12.96], [13.47, 0.27, 7.74], [0.25, 5.51, 12.8], [1.73, 6.47, 3.81], [11.07, 14.07, 3.46], [7.68, 14.43, 4.68], [13.15, 0.85, 3.73], [4.95, 8.7, 8.99], [9.59, 2.77, 2.33], [5.58, 5.92, 15.05], [2.81, 10.45, 10.32], [5.37, 1.69, 1.11], [11.89, 4.97, 14.77], [13.08, 8.03, 3.3], [1.79, 0.23, 11.33], [3.7, 13.17, 14.11], [7.63, 3.25, 7.91], [8.53, 13.85, 9.55], [1.91, 6.0, 9.52], [7.16, 7.28, 7.59]]}}, "density": {"method": "The volume that VASP's r²SCAN+rVV10 gave after the learned potential's quench.", "known_error": "It was about 4% under the measured density in 32 chalcogenide glasses and films.", "g_per_cm3": 5.62}, "thermal_conductivity": {"method": "Calculated by the harmonic theory of Allen and Feldman, in r²SCAN+rVV10 without spin, by our plane-wave PAW DFT code. That relaxed the cell's atoms again at its volume, to 0.003 eV/Å, and found its force constants by perturbation theory, at 300 eV and Γ. They were interpolated to 4×4×4 wavevectors. The long-ranged forces of the Born charges are left out in this cell, where the filled and empty levels at that k-point, which may be a defect's, lie within 0.5 eV, and the levels there are smeared by 0.05 eV. A mode's diffusivity sums its couplings to the others by the heat flux, and we gave that sum's delta function a Gaussian's standard deviation of 0.28 meV, which is four spacings of the lower half of the modes. The modes have Bose–Einstein statistics, and the structure is frozen at every temperature. Anharmonicity, the long free paths of sound waves, any electrons' heat and a film's interfaces are left out.", "known_error": "It usually reads low, and it failed its check on changes. For about 35 chalcogenide glasses and films at room temperature, it gave a median of about 0.75 of the measured value, and 0.6 to 1.15 for eight in ten. Most bulk selenides read about 0.7, as did Ge₂Sb₂Te₅, the best-measured film, while one laboratory's films and two Te-rich glasses mostly read high. It followed the changes among bulk Ge–Ga–Se glasses, but among like tellurides it did worse than assuming none. Other temperatures are unchecked, and many such glasses soften or crystallise below 600 K.", "cautions": ["Some of these results are doubtful; see the notes after them."], "at_300_k_w_per_m_k": 0.132, "along_x_y_and_z_at_300_k_w_per_m_k": [0.139, 0.132, 0.126], "by_temperature_w_per_m_k": {"100 K": 0.125, "150 K": 0.13, "200 K": 0.131, "250 K": 0.132, "300 K": 0.132, "400 K": 0.133, "500 K": 0.133, "600 K": 0.133}, "notes_on_the_results": {"cautions": ["In this cell, some interpolated modes away from Γ are imaginary, and are left out."]}}, "run_times": ["r²SCAN+rVV10 relaxation, perturbation theory and Allen–Feldman sums in our DFT code (100 atoms): 2,961 s on 16 vCPUs (AMD EPYC)."]}